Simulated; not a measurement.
{"formula": "MnCmTeO6", "space_group": "C2/c", "property": "relaxed structure and formation energy", "method": {"name": "r²SCAN+U (U = 1.7 eV on Mn)", "program": "dft", "known_error": "On oxides and halides with a U in our tests, it missed measured formation enthalpies by 0.03 eV per atom and volumes by 1% on average."}, "notes": ["DFT took every step of the relaxation. No distortion of lower symmetry was looked for, except any that an order of spins or orbitals brings, so the crystal may be unstable against one.", "The values with spin–orbit coupling rest on a further run, with no atom moved and the spins started along c. All the others leave it out. With Pa to Cm we haven't tested the coupling's effect on the formation energy against measurement, and it can differ much between functionals and between programs.", "The hull is built from a list of measured and predicted phases of these elements, in the same method. Most of those were relaxed by a learned potential and then loosely by DFT, which in a few left the potential's cell as it was.", "The energies of the metals with a U, and of O₂, F₂ and Cl₂, each have a shift that is fitted to measured formation enthalpies.", "The density takes Cm's mass number as 247.", "A label such as O1 counts that element's sites, in the structure's order.", "Nearly all the compounds of Cm from which the hull is built are copies of like elements' compounds, so a missing competing phase is likelier than usual.", "Curium has no stable isotope, so this crystal is radioactive.", "Its gap is called direct or indirect in the zone of the magnetic cell, which is twice as large as the crystal's primitive cell and folds its bands.", "In our tests on oxides, the gap in r²SCAN with a U missed measured ones by 0.5 eV on average, and was about as often too wide as too narrow.", "r²SCAN+U can choose the wrong magnetic order, or give one to a crystal that really has none.", "With a U, an order of the d orbitals can distort a crystal far more than it really does."], "caution": "Some of these results are doubtful; see the notes after them.", "values": {"formation_energy_eV_per_atom": -2.193, "energy_above_hull_meV_per_atom": 0, "band_gap_eV": 1.44, "gap_is_direct": false, "least_direct_gap_eV": 1.49, "density_g_per_cm3": 7.41, "volume_Å3_per_atom": 13.08, "magnetic_order": "antiferromagnetic", "kind_of_order_is_decided_in_this_method": true, "net_moment_μB_per_formula_unit": 0.0, "formation_energy_with_spin_orbit_eV_per_atom": -2.175, "band_gap_with_spin_orbit_eV": 1.4, "dimensions_of_bonding": 3, "is_polar": false, "nearest_neighbours_Å": {"Te–O": 1.89, "Mn–O": 1.94, "Cm–O": 2.35}, "neighbours": {"Mn": "6 O (2 at 1.94, 2 at 1.96 and 2 at 2.18 Å) [MnO₆ octahedron, uneven bonds, angles 78 to 95°]", "Cm": "6 O (2 at 2.35, 2 at 2.40 and 2 at 2.41 Å) [CmO₆ octahedron, angles 86 to 94°]", "Te": "6 O (2 at 1.89 and 4 at 1.95 Å) [TeO₆ octahedron, angles 80 to 97°]", "O1": "1 Mn at 1.94 Å, 1 Te at 1.95 Å (Mn–O–Te 99°) and 1 Cm at 2.41 Å", "O2": "1 Te at 1.89 Å, 1 Mn at 2.18 Å and 1 Cm at 2.35 Å", "O3": "1 Te at 1.95 Å, 1 Mn at 1.96 Å (Te–O–Mn 101°) and 1 Cm at 2.40 Å"}, "shortest_distances_of_other_pairs_Å": {"Mn–Cm": 3.83}, "lowest_mixture_of_other_formulas": [{"formula": "Cm2TeO6", "space_group": "P2_12_12_1", "share_of_atoms": 0.5, "formation_energy_eV_per_atom": -2.7, "structure_is_by_analogy": true}, {"formula": "Mn2TeO6", "space_group": "P312", "share_of_atoms": 0.5, "formation_energy_eV_per_atom": -1.665, "structure_is_from": "our own calculations"}], "energy_above_that_mixture_meV_per_atom": -10}, "structure": {"cell": {"a": 5.322, "b": 8.799, "c": 10.061, "beta": 91.56}, "sites": [["Mn", "4e", 0, 0.3286, 0.25], ["Cm", "4a", 0, 0, 0], ["Te", "4e", 0, 0.6652, 0.25], ["O", "8f", 0.1304, 0.4962, 0.3562], ["O", "8f", 0.1604, 0.1932, 0.8652], ["O", "8f", 0.192, 0.1752, 0.3509]], "relaxed_in": "r²SCAN+U (U = 1.7 eV on Mn)", "before_relaxation": {"source": "a guess, made by putting other elements into another crystal's structure, with its cell estimated from like compounds, by learned potentials and a fit to DFT's volumes", "space_group": "P-31c", "cell": {"a": 5.157, "c": 9.798}, "sites": [["Mn", "2c", "1/3", "2/3", 0.25], ["Cm", "2b", 0, 0, 0], ["Te", "2d", "2/3", "1/3", 0.25], ["O", "12i", 0.0044, 0.3681, 0.6409]]}}, "notes_on_the_results": {"notes": ["The crystal's relaxation began in space group P-31c with 18 atoms in the primitive cell, and didn't keep that symmetry.", "Through its 6 O, Mn shares edges with 3 Te, and corners with 6 Cm. Through its 6 O, Cm shares corners with 6 Mn and 6 Te. Through its 6 O, Te shares edges with 3 Mn, and corners with 6 Cm.", "The formation energy is relative to Mn's fitted energy, antiferromagnetic distorted double hcp Cm, trigonal Te and O₂'s fitted energy.", "Another structure of this formula, one built by analogy with a form of GdMnTeO₆, in space group Cc, lies 2 meV per atom above the crystal, which counts as a tie, and has nearly the same volume.", "Occupations of the d shells' natural orbitals, out of 1 for each spin, with U = 1.7 eV on Mn: Mn, majority 1.00, 0.99 × 3, 0.45 and minority 0.24, 0.16, 0.08, 0.06, 0.05.", "The electrons with a U may settle in several states, and this is the lowest that a search found in this cell. The orbitals with a U have less symmetry than the starting structure, and the atoms were free to follow."]}, "run_times": {"relaxation_and_ground_state": ["r²SCAN+U single point, 11 runs (18 atoms, spin-polarised): from 44 s to 3.5 min (both of those: 48 k-points) on 4 vCPUs, summing to 21 min.", "r²SCAN+U single point, 12 runs (spin-polarised, light settings): from 21 s to 53 s (both of those: 18 atoms, 42 k-points) on 16 vCPUs (Intel Xeon), summing to 7.8 min.", "r²SCAN+U search for the lowest filling of the orbitals, 3 runs (spin-polarised, light settings): from 59 s to 16 min (both of those: 18 atoms, 12 k-points) on 4 vCPUs (Intel Xeon), summing to 18 min.", "r²SCAN+U relaxation, 7 runs (spin-polarised): from 3.5 min (18 atoms, 180 k-points, 2 steps) to 16 min (18 atoms, 108 k-points, 22 steps) on 16 vCPUs (Intel Xeon), summing to 61 min.", "r²SCAN+U single point with band energies, 4 runs (36 atoms, spin-polarised): from 2.1 min (16 k-points, bands at 13 k-points) to 8.5 min (96 k-points, bands at 103 k-points) on 16 vCPUs (Intel Xeon), summing to 21 min.", "r²SCAN+U+SOC single point with band energies (36 atoms, 16 k-points, bands at 13 k-points): 9.6 min on 16 vCPUs (Intel Xeon).", "Together these used 29 vCPU-hours."]}}